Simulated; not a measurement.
{"formula": "Ba2RhCu", "space_group": "Amm2", "property": "plasma frequency and Fermi velocity", "method": {"name": "r²SCAN", "program": "The DFT code and BoltzTraP2 26.3.1", "known_error": "In our tests on 28 metals, its plasma frequencies missed the measured ones by 13% in the median and were mostly too high, most of all in the magnets Fe and FeSn, at 1.7 and 2.6 times the measured."}, "notes": ["BoltzTraP2 interpolated the bands from 5382 irreducible k-points. The sums over the Fermi surface are at 300 K, without spin–orbit coupling. The plasma frequency is Drude's, unscreened. All electrons are taken to have one mean free path λ, which isn't calculated. Correlations that make electrons heavier are left out."], "caution": "The crystal's structure or ground state is in some doubt; see the notes after the results.", "values": {"plasma_frequency_eV": 1.79, "rms_fermi_velocity_1e5_m_per_s": 4.03, "resistivity_times_mean_free_path_1e-16_ohm_m2": 66.4, "lowest_plasma_frequency_eV": 1.23, "highest_plasma_frequency_eV": 2.52, "resistivity_times_mean_free_path_along_best_axis_1e-16_ohm_m2": 37.9, "resistivity_times_mean_free_path_along_worst_axis_1e-16_ohm_m2": 111}, "structure": {"cell": {"a": 4.64, "b": 4.651, "c": 11.14}, "sites": [["Ba", "2a", 0, 0, 0], ["Ba", "2b", 0.5, 0, 0.2839], ["Rh", "2a", 0, 0, 0.6756], ["Cu", "2b", 0.5, 0, 0.5946]], "relaxed_in": "r²SCAN", "starting_structure": "a calculated one from the Alexandria database"}, "ground_state": {"method": "r²SCAN", "program": "dft", "energy_above_hull_meV_per_atom": 56, "magnetic_order": "none"}, "notes_on_the_results": {"notes": ["The plasma frequency is 2.52 eV along a, 1.33 along c and 1.23 along b, with a root mean square of 1.79. On their own k-mesh, these sums have 0.23 states per eV and atom at the Fermi level.", "The resistivity times λ is 37.9 × 10⁻¹⁶ Ω m² along a, 102 along c and 111 along b, with a harmonic mean of 66.4.", "The remaining notes are on the crystal's structure and ground state.", "The crystal lies 56 meV per atom above another structure of this formula, one from OQMD in space group P6_3/mmc."]}, "run_times": {"this_property": ["r²SCAN single point with band energies, 6 runs (4 atoms, 420 k-points): from 39 s (bands at 117 k-points) to 58 s (bands at 320 k-points) on 4 vCPUs (Intel Xeon), summing to 5.0 min.", "r²SCAN single point with band energies, 5 runs (4 atoms, 420 k-points): from 8 s (bands at 707 k-points) to 44 s (bands at 1,794 k-points) on 16 vCPUs, summing to 2.5 min.", "BoltzTraP2, band interpolation and Boltzmann transport, 4 runs (4 atoms, 3 bands): from 2 s (117 irreducible k-points) to 14 s (1,845 irreducible k-points) on 4 vCPUs (AMD EPYC), summing to 21 s.", "BoltzTraP2, band interpolation and Boltzmann transport (4 atoms, 3 bands, 5,382 irreducible k-points): 94 s on 32 vCPUs (AMD EPYC).", "Together these used 1.8 vCPU-hours."]}}